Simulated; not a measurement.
{"formula": "CuAlTeO6", "space_group": "P4_2nm", "property": "magnetic ground state among collinear orders", "method": {"name": "r²SCAN", "program": "dft", "known_error": "On insulators without a U in our tests, it told rightly whether a magnet has a net moment or is an antiferromagnet in 124 of 135, missed measured ordered moments by 0.4 μB on average, and gave an order to 9 of 22 that really have none. Its competing phases and elements may have used one too. Put on one zero, their energies agreed within 0.13 meV per atom in nine of ten, but about one magnetic run in fifty ended in another state."}, "notes": ["The moments are spins alone, and a site's is that within a sphere whose radius is about 0.4 of its atom's shortest bond.", "A label such as O1 counts that element's sites, in the structure's order.", "The values with spin–orbit coupling rest on a further run, with no atom moved and the spins started along c. All the others leave it out."], "caution": "Some of these results are doubtful; see the notes after them.", "values": {"magnetic_order": "antiferromagnetic", "kind_of_order_is_decided_in_this_method": true, "net_moment_μB_per_formula_unit": 0.0, "site_moments_μB": {"Cu": [1.05, -1.05], "O1": [0.09, -0.09], "O2": [0.12, -0.12], "O3": [0.13, -0.13]}, "with_spin_orbit": {"sizes_of_spin_moments_μB": {"Cu": 1.05}}, "without_it_on_the_same_k_points": {"sizes_of_spin_moments_μB": {"Cu": 1.05}}, "list_of_orders": [{"order": "the ground state's order (spins opposed in half of the Cu–Cu pairs at 4.50 Å and half at 5.45 Å)", "energy_meV_per_magnetic_atom": -48}, {"order": "parallel spins", "energy_meV_per_magnetic_atom": 0}, {"order": "spins opposed in all of the Cu–Cu pairs at 4.50 Å and half at 5.45 Å", "energy_meV_per_magnetic_atom": 6.2}, {"order": "spins opposed in none of the Cu–Cu pairs at 4.50 Å and half at 5.45 Å", "energy_meV_per_magnetic_atom": 7.7}]}, "structure": {"cell": {"a": 4.494, "c": 8.86}, "sites": [["Cu", "2a", 0, 0, 0], ["Al", "2a", 0, 0, 0.33], ["Te", "2a", 0, 0, 0.6658], ["O", "4c", 0.1901, 0.1901, 0.4972], ["O", "4c", 0.1957, 0.1957, 0.1713], ["O", "4c", 0.1988, 0.1988, 0.8285]], "relaxed_in": "r²SCAN", "starting_structure": "a calculated one from the Alexandria database"}, "ground_state": {"method": "r²SCAN", "program": "dft", "energy_above_hull_meV_per_atom": 21}, "notes_on_the_results": {"notes": ["By their coarse meshes of k-points, the list's energies can be several meV off.", "Spins are opposed in half of the Cu–Cu pairs at 4.49 Å and in half at 5.45 Å. The spins form (100) layers 2.2 Å apart, two up and two down.", "This is the lowest state found from eight collinear starts. The list's distances and energies, per Cu, are from rougher runs with fewer k-points, on the structure relaxed from parallel spins. With the two compared states relaxed and with the full k-points, this state lies 48 meV per Cu below parallel spins. The list leaves out further states, from +16.4 up.", "Without a U, the gap in r²SCAN of a compound with moments on an open d shell can be several times too narrow."]}}